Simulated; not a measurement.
{"material": "amorphous SiO₂/largely crystalline HfO₂ with an oxide layer of Dy, at 3.6×10¹⁴ cations/cm²", "family": "thinner and thicker dipole layers between amorphous silica and largely crystalline hafnia", "design": {"dopant": "Dy", "codopant": null, "share": 50, "cations": 4}, "added_cations_1e14_per_cm2": {"Dy": 3.63}, "method": "Learned potentials made this structure. NEP89 quenched the two films, and PET-MAD relaxed them, and then, with every mass set to 25 u, melted the middle of the stack at 5000 K, held it at 3200 K for 4.5 ps, cooled it to 1400 K in 9 ps and then to 100 K, and relaxed it. r²SCAN in our DFT code at 500 eV (PAW, Γ point, dipole correction) then relaxed it for up to 12 steps, towards 0.12 eV/Å. Atoms tagged 0 stayed where the potentials put them, and those tagged 2 moved as one body. The undoped stacks' and crystalline oxides' values were calculated beforehand in our DFT code, with the same PAW files. A threshold shift is the vacuum step of a blank, which is the same stack with a layer of HfO₂, less this stack's. The learned potential is poor for open 4f shells, so it melted Y in place of Dy, and only the DFT relaxation tells the two apart. There Dy is trivalent, with its 4f electrons held in the core, so their levels are left out of the gap. The blank's layer has as many cations as this one. What HSE06 adds to the blank is taken from a blank with eight. No cell was tested for whether bonds still join the silica to the hafnia.", "check_against_measurements": "At this dose the method failed its check. With La, Al and Y, mean shifts from the blank were 0.165 V off, where predicting no shift gives 0.166, though the three came out in the measured order. From the stack with no layer, which wasn't the check's zero, they were 0.05 V off. The measured values were interpolated or scaled from other doses, and the other elements and quantities are unchecked at this one. Measured with Dy alone, in other stacks: about −0.25 V from a 1 nm cap, of which an unknown share reached the interface (Van Elshocht et al., Journal of Vacuum Science and Technology B 27, 209, 2009).", "limits": "There is no silicon channel, gate metal or fixed charge, and the layer was put at the interface by hand. The potentials have no explicit long-range electrostatics. PET-MAD's energies favour large dipoles more than r²SCAN's do, so it probably exaggerates differences between layers. The slab's free faces can set its gap. The melt's height is fixed by an assumed volume for each oxide, which the added thickness mostly repeats.", "note": "This is one small glass. Its step scatters from glass to glass by 0.6 to 1.2 V, depending on the layer, so only the mean of many is a prediction. A state's shares are as our DFT code divides it among the atoms, and another division would give other shares.", "caution": "Some of these results are doubtful; see the notes after them.", "zero_of_the_shifts": "The blank only adds HfO₂ to HfO₂, which should shift nothing, yet its vacuum step lies 0.21 ± 0.05 V from that of the stack with no layer, for an unknown cause. So the zero of these shifts is unsure by about that much, and those from the blank were mostly more negative than the measured ones. This layer's mean shift is negative from the blank and positive from the stack with no layer, so the calculation doesn't show which way it moves a threshold.", "threshold_shift_of_all_cells_V": {"mean": -0.096, "standard_error": 0.072, "cells": 127, "mean_from_the_stack_with_no_layer": 0.116}, "r2SCAN": {"vacuum_step_hafnia_less_silica_eV": -1.042, "slab_gap_eV": 4.012, "highest_filled_state_shares": {"O": 0.95, "Si": 0.0, "Hf": 0.05, "Dy": 0.0}, "lowest_empty_state_shares": {"O": 0.42, "Si": 0.0, "Hf": 0.57, "Dy": 0.01}, "threshold_shift_V": -0.13, "largest_force_left_eV_per_angstrom": 0.098, "dopants": {"Dy": {"effective_coordination_number": 5.98, "oxygen_bond_angstrom": 2.298, "share_of_its_oxygens_on_Si": 0.26, "share_of_its_oxygens_on_Hf": 0.79}}, "Si_O_Si_bridges": 43, "oxygens_on_one_Si": 10, "O_O_bonds": 0}, "structure_from_the_learned_potentials": {"cell_angstrom": [10.5, 10.5, 28.0], "elements": "O Si O Si O O O Si O O Si Si O O Si Si O Si O Si O O O O O O Si O O Si Si O Si O O O O O O O O O Si O Si Si Si Si O O O O O O O O Si Si O O O O Si Si O O Si O O O O Si O O Hf O Hf O O O O O O O Hf Hf O Hf O O O O O O O O O O O Hf O Hf O O O Hf Hf O Hf O Hf O O O O Hf O O O O O Hf Hf Hf O Hf O Hf O O O O O Hf Hf O Hf Hf Hf O Hf O Hf O Dy O O O O O O Dy Dy Dy", "tags": "1001101011100111000101100011100111001000000110010111100010001011001111101211211111111112221221112222222121112221222121212221111122212112222111221111111111", "positions_angstrom": [[6.34, 2.053, 12.422], [8.084, 5.656, 6.721], [2.458, 1.23, 7.918], [0.646, 10.297, 12.784], [4.164, 6.274, 10.087], [4.621, 7.228, 5.626], [2.392, 2.886, 10.05], [8.967, 0.831, 7.306], [3.835, 7.14, 12.581], [6.679, 8.534, 11.009], [2.197, 3.281, 11.643], [7.81, 8.662, 6.923], [7.625, 8.585, 8.556], [8.077, 6.087, 10.638], [3.158, 6.308, 11.366], [6.821, 9.453, 9.693], [8.011, 5.58, 8.35], [2.859, 3.557, 5.888], [8.404, 7.239, 6.394], [7.914, 5.67, 12.167], [5.014, 1.647, 7.364], [6.685, 4.713, 12.595], [7.48, 0.279, 10.507], [6.356, 9.006, 6.291], [0.539, 3.223, 8.086], [4.599, 8.04, 8.09], [7.1, 1.779, 11.014], [9.745, 4.275, 9.984], [4.492, 5.733, 14.728], [5.016, 5.669, 6.04], [3.93, 6.607, 8.516], [9.243, 8.994, 10.742], [1.245, 7.379, 9.351], [2.762, 4.803, 11.819], [9.648, 1.973, 6.357], [4.716, 5.544, 7.618], [0.651, 0.138, 11.156], [10.43, 6.488, 9.074], [6.643, 5.344, 5.956], [5.637, 10.237, 8.88], [2.336, 6.854, 8.274], [2.965, 3.714, 7.5], [6.07, 1.26, 8.511], [8.543, 2.468, 11.256], [4.094, 7.221, 14.187], [10.417, 3.417, 6.567], [4.815, 8.59, 6.56], [8.06, 8.733, 11.914], [9.85, 0.458, 8.6], [7.966, 9.623, 13.251], [5.107, 8.336, 14.735], [0.59, 3.178, 11.919], [1.813, 7.082, 10.852], [3.967, 4.629, 5.293], [7.546, 1.38, 7.864], [0.984, 8.976, 9.165], [6.65, 3.292, 13.473], [3.644, 0.997, 6.775], [3.87, 9.921, 6.345], [9.304, 4.615, 6.336], [5.51, 3.32, 14.601], [1.226, 3.705, 5.585], [9.114, 5.66, 9.485], [9.656, 3.608, 11.428], [8.76, 9.914, 6.518], [3.258, 1.998, 5.529], [10.36, 9.945, 9.884], [1.901, 10.404, 13.864], [6.109, 2.263, 9.805], [9.233, 4.761, 12.552], [0.147, 8.785, 13.089], [2.073, 2.758, 8.452], [2.677, 2.382, 12.893], [3.271, 9.163, 20.885], [1.513, 1.875, 14.533], [6.36, 10.069, 18.23], [1.518, 8.049, 21.17], [9.513, 9.429, 15.553], [1.509, 7.916, 19.147], [2.561, 7.267, 14.911], [3.468, 9.356, 17.5], [10.072, 4.319, 17.379], [2.167, 5.958, 17.531], [7.536, 5.561, 15.217], [3.28, 7.472, 18.395], [5.991, 5.008, 16.382], [6.478, 2.946, 17.063], [10.269, 0.136, 22.273], [8.518, 4.234, 22.699], [5.017, 4.233, 22.707], [4.072, 4.032, 16.672], [8.52, 1.428, 22.648], [1.521, 9.488, 22.697], [4.595, 1.583, 18.189], [8.576, 0.768, 17.305], [5.85, 0.496, 15.668], [10.268, 9.163, 20.884], [8.518, 9.485, 22.699], [5.018, 6.676, 22.65], [3.27, 5.383, 22.275], [10.266, 1.386, 20.688], [3.271, 0.132, 22.276], [1.516, 6.677, 22.642], [8.519, 2.57, 19.079], [1.515, 1.429, 22.646], [9.642, 9.45, 17.624], [2.774, 5.206, 15.796], [8.714, 8.004, 18.937], [6.769, 0.134, 22.275], [3.271, 3.914, 20.884], [8.517, 2.798, 21.173], [10.298, 2.144, 15.804], [6.765, 3.914, 20.886], [3.27, 1.386, 20.693], [5.019, 9.484, 22.702], [2.662, 0.915, 18.239], [6.763, 6.637, 20.693], [7.164, 5.457, 17.954], [6.766, 9.165, 20.883], [1.524, 2.48, 18.848], [10.268, 6.636, 20.689], [8.517, 8.049, 21.173], [6.767, 5.382, 22.277], [0.685, 8.157, 14.937], [4.941, 6.686, 17.161], [6.898, 1.435, 18.415], [7.148, 8.225, 16.723], [5.38, 9.326, 16.617], [1.522, 4.235, 22.699], [3.27, 6.637, 20.692], [5.022, 1.427, 22.651], [10.3, 1.041, 13.472], [8.52, 6.674, 22.643], [4.795, 2.169, 16.152], [6.799, 7.239, 18.503], [10.27, 3.912, 20.884], [5.019, 8.046, 21.174], [1.52, 2.798, 21.172], [10.27, 5.383, 22.272], [5.054, 7.98, 19.187], [10.163, 2.326, 17.908], [10.062, 6.602, 14.754], [5.018, 2.796, 21.176], [6.767, 1.388, 20.691], [9.578, 4.406, 15.184], [0.219, 7.885, 16.961], [2.758, 1.507, 16.213], [7.993, 7.205, 12.717], [0.659, 0.212, 17.939], [8.057, 2.938, 14.221], [1.47, 4.013, 14.915], [8.03, 7.701, 14.854], [8.541, 0.831, 14.819], [0.085, 6.265, 18.444]]}, "structure_after_r2SCAN": {"cell_angstrom": [10.5, 10.5, 28.0], "elements": "O Si O Si O O O Si O O Si Si O O Si Si O Si O Si O O O O O O Si O O Si Si O Si O O O O O O O O O Si O Si Si Si Si O O O O O O O O Si Si O O O O Si Si O O Si O O O O Si O O Hf O Hf O O O O O O O Hf Hf O Hf O O O O O O O O O O O Hf O Hf O O O Hf Hf O Hf O Hf O O O O Hf O O O O O Hf Hf Hf O Hf O Hf O O O O O Hf Hf O Hf Hf Hf O Hf O Hf O Dy O O O O O O Dy Dy Dy", "tags": "1001101011100111000101100011100111001000000110010111100010001011001111101211211111111112221221112222222121112221222121212221111122212112222111221111111111", "positions_angstrom": [[6.356, 2.071, 12.375], [8.084, 5.656, 6.721], [2.458, 1.23, 7.918], [0.526, 10.308, 12.742], [4.177, 6.254, 10.071], [4.621, 7.228, 5.626], [2.397, 2.904, 10.035], [8.967, 0.831, 7.306], [3.864, 7.21, 12.503], [6.658, 8.576, 11.002], [2.22, 3.298, 11.624], [7.81, 8.662, 6.923], [7.625, 8.585, 8.556], [8.133, 6.195, 10.619], [3.178, 6.31, 11.349], [6.829, 9.47, 9.682], [8.011, 5.58, 8.35], [2.859, 3.557, 5.888], [8.404, 7.239, 6.394], [7.926, 5.745, 12.132], [5.014, 1.647, 7.364], [6.702, 4.739, 12.419], [7.496, 0.304, 10.472], [6.356, 9.006, 6.291], [0.539, 3.223, 8.086], [4.599, 8.04, 8.09], [7.125, 1.802, 10.977], [9.7, 4.272, 9.952], [4.572, 5.894, 14.666], [5.016, 5.669, 6.04], [3.93, 6.607, 8.516], [9.216, 9.014, 10.684], [1.244, 7.378, 9.35], [2.825, 4.801, 11.834], [9.648, 1.973, 6.357], [4.716, 5.544, 7.618], [0.632, 0.148, 11.127], [10.43, 6.488, 9.074], [6.643, 5.344, 5.956], [5.637, 10.237, 8.88], [2.336, 6.854, 8.274], [2.965, 3.714, 7.5], [6.07, 1.26, 8.511], [8.574, 2.474, 11.256], [4.107, 7.353, 14.107], [10.417, 3.417, 6.567], [4.815, 8.59, 6.56], [8.053, 8.785, 11.885], [9.85, 0.458, 8.6], [7.93, 9.706, 13.2], [4.977, 8.559, 14.663], [0.611, 3.265, 11.904], [1.812, 7.052, 10.843], [3.967, 4.629, 5.293], [7.546, 1.38, 7.864], [0.984, 8.976, 9.165], [6.674, 3.364, 13.347], [3.644, 0.997, 6.775], [3.87, 9.921, 6.345], [9.304, 4.615, 6.336], [5.493, 3.473, 14.419], [1.226, 3.705, 5.585], [9.115, 5.678, 9.474], [9.66, 3.644, 11.411], [8.76, 9.914, 6.518], [3.258, 1.998, 5.529], [10.352, 9.945, 9.861], [1.732, 10.279, 13.912], [6.125, 2.29, 9.779], [9.255, 4.838, 12.505], [-0.046, 8.813, 13.014], [2.073, 2.758, 8.452], [2.676, 2.314, 12.816], [3.347, 9.435, 20.599], [1.488, 1.942, 14.461], [6.534, 10.273, 18.0], [1.595, 8.321, 20.884], [9.542, 9.601, 15.471], [1.583, 8.137, 18.898], [2.574, 7.32, 14.794], [3.506, 9.523, 17.305], [10.198, 4.481, 17.186], [2.199, 6.082, 17.376], [7.601, 5.671, 14.985], [3.354, 7.606, 18.203], [6.076, 5.103, 16.196], [6.527, 3.112, 16.828], [10.346, 0.408, 21.987], [8.594, 4.506, 22.413], [5.093, 4.505, 22.421], [4.113, 4.115, 16.506], [8.597, 1.7, 22.362], [1.598, 9.76, 22.411], [4.698, 1.686, 17.947], [8.698, 0.961, 17.172], [5.998, 0.688, 15.462], [10.345, 9.436, 20.598], [8.594, 9.758, 22.413], [5.095, 6.948, 22.364], [3.347, 5.655, 21.989], [10.342, 1.658, 20.403], [3.347, 0.405, 21.99], [1.592, 6.95, 22.356], [8.577, 2.847, 18.825], [1.591, 1.701, 22.36], [9.758, 9.672, 17.503], [2.804, 5.283, 15.669], [8.763, 8.199, 18.667], [6.846, 0.406, 21.99], [3.348, 4.186, 20.598], [8.594, 3.07, 20.887], [10.318, 2.285, 15.66], [6.841, 4.187, 20.6], [3.347, 1.659, 20.407], [5.096, 9.757, 22.417], [2.752, 1.067, 18.095], [6.84, 6.909, 20.408], [7.369, 5.604, 17.688], [6.843, 9.437, 20.597], [1.642, 2.7, 18.625], [10.345, 6.908, 20.403], [8.594, 8.321, 20.887], [6.844, 5.655, 21.991], [0.798, 8.355, 14.838], [4.994, 6.606, 17.173], [6.985, 1.644, 18.191], [7.04, 8.305, 16.479], [5.43, 9.564, 16.476], [1.598, 4.508, 22.413], [3.346, 6.909, 20.406], [5.099, 1.7, 22.366], [10.27, 1.115, 13.375], [8.597, 6.947, 22.357], [4.817, 2.294, 15.932], [6.841, 7.339, 18.264], [10.346, 4.184, 20.598], [5.095, 8.319, 20.888], [1.597, 3.07, 20.886], [10.346, 5.656, 21.986], [5.139, 8.285, 18.892], [10.256, 2.519, 17.748], [10.184, 6.714, 14.74], [5.094, 3.069, 20.89], [6.844, 1.661, 20.406], [9.632, 4.538, 15.024], [0.362, 8.133, 16.801], [2.817, 1.599, 16.035], [7.966, 7.272, 12.688], [0.781, 0.416, 17.79], [8.063, 3.047, 14.124], [1.546, 4.057, 14.765], [8.213, 7.818, 14.768], [8.474, 0.932, 14.727], [0.122, 6.461, 18.195]]}, "notes_on_the_results": {"known_limit": "Where our DFT code holds a lanthanide's 4f shell in the core, it uses pslibrary's PAW files with an added f projector. That projector was set by agreement with VASP, so a repeat in VASP isn't wholly independent. "}, "run_times": ["melt and quench of 2 cells with the learned potential PET-MAD, 64 runs (154 atoms): 2,453 to 8,651 s each on 4 vCPUs (AMD EPYC, Intel Xeon).", "r²SCAN relaxation in our DFT code, 128 runs (154 atoms): 119 to 1,497 s each on 16 vCPUs (AMD EPYC, Intel Xeon).", "HSE06 single point in our DFT code, 4 runs (154 atoms): 420 to 805 s each on 16 vCPUs (AMD EPYC, Intel Xeon)."]}